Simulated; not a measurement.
{"formula": "Mg2SiO4", "space_group": "Fd-3m", "property": "point defect", "of": {"defect": "interstitial H"}, "method": {"name": "HSE06 supercell at one k-point, with the atoms held where r²SCAN left them after a search in PBEsol, and corrected for its size", "program": "VASP 6.6.1, with our DFT code for the band gap and the permittivities, and pydefect 0.10.1 for the correction", "known_error": "Hydrogen's levels were 0.09 eV from measured ones on average in eight semiconductors, though in wide gaps it came out deep where a shallow state is also seen."}, "notes": ["Charges from +1 to −1 were calculated, in a supercell of 84 atoms whose images lie 9.9 Å apart. There, at one mean-value k-point, away from Γ, VASP relaxed ten defect structures with PBEsol, and then, with r²SCAN, the best at each charge that the defect held. A relaxation stops, often at its first step in the second functional, once it is predicted to gain under 4 meV more in the first or 8 meV in the second, and that gain is counted. One that runs out of steps may have up to 50 meV left. The size correction (after Kumagai and Oba) uses a static permittivity of 7.5.", "Only its likeliest places were calculated, so a lower one may have been missed. Only the nearest neighbours are listed, so longer bonds may be left out.", "The remaining notes are on the crystal's structure and ground state.", "A real form can lie above another if it is made at high pressure or temperature. DFT can also misrank two forms, as r²SCAN puts rutile above anatase, and hcp Co above bcc.", "The gap in r²SCAN is typically 20 to 30% too narrow, by our tests."], "caution": "Some of these results are doubtful; see the notes after them.", "structure": {"origin_choice": 2, "cell": {"a": 8.061}, "sites": [["Mg", "16c", 0, 0, 0], ["Si", "8b", 0.375, 0.375, 0.375], ["O", "32e", 0.2558, 0.2558, 0.2558]], "relaxed_in": "r²SCAN", "starting_structure": "a calculated one from the Materials Project"}, "values": {"host_band_gap_eV": 6.98, "stable_charges": [1, -1], "transition_levels": [{"charges": "+1/-1", "above_valence_band_eV": 4.93, "below_conduction_band_eV": 2.06}]}, "ground_state": {"method": "r²SCAN", "program": "our DFT code", "energy_above_hull_meV_per_atom": 55, "magnetic_order": "none"}, "notes_on_the_results": {"notes": ["VASP then ran HSE06 on three of the defect's structures and on the perfect cell, with the atoms held. Those are the states that were stable in r²SCAN or might become so, and the hybrid hasn't tested any other charge. The valence-band top is the perfect cell's highest level, moved by r²SCAN's step from its k-point to the true top, and the gap of 7.0 eV is HSE06's by our DFT code.", "As the Fermi level rises through the gap, the defect's charge goes from +1 to −1. (+1/−1) lies 4.93 eV above the valence-band top and 2.06 eV below the conduction-band bottom. It takes more than one electron at once (negative U), and there the charge 0 lies 1.05 eV higher.", "Counting from the valence-band top, the study from r²SCAN's energies, in the same gap, has (+1/−1) at 4.89 eV.", "At a charge of +1, it has 1 O at 1.02 Å. At a charge of −1, it has 2 Si at 1.56 Å.", "HSE06 often makes so wide a gap too narrow, by a few tenths of an eV or, in the widest, by over 2 eV, so levels may lie further from one edge or both than is given, and one just inside the true gap may be missed.", "The remaining notes are on the crystal's structure and ground state.", "The crystal lies 55 meV per atom above another structure of this formula, a measured one (COD 9014297) in space group Pnma."]}, "run_times": {"this_property": ["Our DFT code, r²SCAN single point (14 atoms, 4×4×4 k-mesh): 2 s on 4 vCPUs (AMD EPYC 9R45).", "Our DFT code, HSE06 single point with band energies (14 atoms, 4×4×4 k-mesh, bands at 1 k-point): 18 s on 16 vCPUs (AMD EPYC).", "Our DFT code, r²SCAN single point with band energies (14 atoms, 5×5×5 k-mesh, bands at 4 k-points): 6 s on 4 vCPUs (AMD EPYC).", "Our DFT code, r²SCAN DFPT Γ-point phonons, permittivity and Born charges with their ground state (14 atoms, 4×4×4 k-mesh, further k-points of its own for the field's response): 22 s on 4 vCPUs (AMD EPYC 9R45).", "pydefect, finite-size charge corrections, 12 runs: 2 to 3 s each on 4 vCPUs (AMD EPYC), summing to 26 s.", "Its runs, timed or not, include those on the perfect crystal, and the semilocal search for the defect's structures."]}}